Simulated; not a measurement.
{"formula": "K3Ag(SO4)2", "space_group": "P-3m1", "property": "spin–orbit splittings at the band edges", "method": {"name": "r²SCAN with spin–orbit coupling", "program": "dft", "known_error": "In our tests on 11 semiconductors with no atom heavier than tellurium, r²SCAN's split-off energies were typically 5% under the measured ones (in Carrier and Wei, arXiv:cond-mat/0403409), while its gaps are usually too narrow, and its spin splittings have had only one test against measurement (Sakano et al., arXiv:1205.3005)."}, "notes": ["The bands, and so the gap, were made self-consistent with spin–orbit coupling, with no atom moved.", "The crystal has an inversion, which with time reversal keeps every level twofold, so no band's spins are split.", "The remaining notes are on the crystal's structure and ground state.", "r²SCAN puts Cu's and Ag's filled d levels too high, so such a compound's gap is typically 0.8 to 1.5 eV too narrow, and can close."], "values": {"r²SCAN_gap_without_the_coupling_eV": 4.22, "r²SCAN_gap_with_the_coupling_eV": 4.17, "valence_top_at": "A", "conduction_bottom_at": "Γ", "valence_spin_splitting_meV": 0, "valence_spin_splitting_coefficient_α_eV_Å": 0, "conduction_spin_splitting_meV": 0, "conduction_spin_splitting_coefficient_α_eV_Å": 0}, "structure": {"cell": {"a": 5.709, "c": 7.393}, "sites": [["K", "1a", 0, 0, 0], ["K", "2d", "1/3", "2/3", 0.3297], ["Ag", "1b", 0, 0, 0.5], ["S", "2d", "1/3", "2/3", 0.7803], ["O", "2d", "1/3", "2/3", 0.978], ["O", "6i", 0.192, 0.808, 0.7094]], "relaxed_in": "r²SCAN", "starting_structure": "a calculated one, made by putting other elements into a structure from the Materials Project or the Crystallography Open Database and relaxing it with the learned potential PET-OMat"}, "ground_state": {"method": "r²SCAN", "program": "dft", "energy_above_hull_meV_per_atom": 19, "magnetic_order": "none"}, "notes_on_the_results": {"notes": ["Without the coupling, neither edge is a threefold level that lies clear of the other bands, so no split-off energy is given."]}, "run_times": {"this_property": ["r²SCAN+SOC single point with band energies (14 atoms, 48 k-points, with a search for the band edges over many further k-points): 6 s on 16 vCPUs (AMD EPYC)."]}}